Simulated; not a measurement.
{"formula": "LiVCl3", "space_group": "C2/m", "property": "magnetic ground state among collinear orders", "method": {"name": "r²SCAN+U (U = 1 eV on V)", "program": "dft", "known_error": "On oxides and halides with a U in our tests, it told rightly whether a magnet has a net moment or is an antiferromagnet in 158 of 184, missed measured ordered moments by 0.3 μB on average, and gave an order to 10 of 11 that really have none. Its competing phases and elements may have used any of our builds. Put on one zero, their energies agreed within 0.13 meV per atom in nine of ten, but about one magnetic run in fifty ended in another state."}, "notes": ["The moments are spins alone, and a site's is that within a sphere whose radius is about 0.4 of its atom's shortest bond.", "In our tests on five chlorides and bromides, the gap in r²SCAN with a U was up to 1.5 eV too narrow."], "caution": "Some of these results are doubtful; see the notes after them.", "values": {"magnetic_order": "antiferromagnetic", "kind_of_order_is_decided_in_this_method": true, "net_moment_μB_per_formula_unit": 0.0, "site_moments_μB": {"V": [2.49, -2.49]}, "list_of_orders": [{"order": "spins opposed in all of the V–V pairs at 3.69 Å, all at 3.74 Å, none at 6.26 Å and all at 6.48 Å", "energy_meV_per_magnetic_atom": -6.5}, {"order": "the ground state's order (spins opposed in all of the V–V pairs at 3.69 Å, all at 3.74 Å, all at 6.26 Å and none at 6.48 Å)", "energy_meV_per_magnetic_atom": -6.4}, {"order": "spins opposed in half of the V–V pairs at 3.69 Å, all at 3.74 Å, half at 6.26 Å and none at 6.48 Å", "energy_meV_per_magnetic_atom": -5.3}, {"order": "spins opposed in half of the V–V pairs at 3.69 Å, all at 3.74 Å, half at 6.26 Å and all at 6.48 Å", "energy_meV_per_magnetic_atom": -5.0}, {"order": "parallel spins", "energy_meV_per_magnetic_atom": 0}]}, "structure": {"cell": {"a": 6.422, "b": 11.018, "c": 6.511, "beta": 112.88}, "sites": [["Li", "4i", 0.1458, 0, 0.3456], ["V", "4g", 0, 0.3312, 0], ["Cl", "4i", 0.2579, 0, 0.7552], ["Cl", "8j", 0.2305, 0.3238, 0.7675]], "relaxed_in": "r²SCAN+U (U = 1 eV on V)", "starting_structure": "a calculated one from the Alexandria database"}, "ground_state": {"method": "r²SCAN+U", "program": "dft", "energy_above_hull_meV_per_atom": 23}, "notes_on_the_results": {"notes": ["By their coarse meshes of k-points, the list's energies can be several meV off.", "Spins are opposed in all of the V–V pairs at 3.68 Å and in all at 3.72 Å. The spins form alternating (010) layers, 1.8 to 3.7 Å apart.", "This is the lowest state found from 13 collinear starts. The list's distances and energies, per V, are from rougher runs with fewer k-points, on the structure relaxed from parallel spins. With the two compared states relaxed and with the full k-points, this state lies 7.9 meV per V below parallel spins. The order that is lowest in the list has no final run to set against this one, so the pattern of the opposed spins is in doubt. The list leaves out further states, from −4.2 up."]}}